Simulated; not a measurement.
{"formula": "MnCu4Au5", "space_group": "P4/mmm", "property": "optical response and colour of a metal", "method": {"name": "r²SCAN", "program": "dft", "known_error": "In our tests on 21 metals, its reflectance near 633 nm missed the measured one by 4 percentage points in the median, but by 19 to 28 in copper, TiN and AuAl₂, and in an earlier test by 38 in VN."}, "notes": ["The spectrum is that of independent particles, without local fields or spin–orbit coupling. The free electrons' damping isn't calculated, but taken as 0.1 eV. The transitions between bands are smeared by 0.1 eV, and their lifetimes, which would smooth peaks and dips, are left out.", "A reflectance is a flat surface's at normal incidence, and the colour is that of its mirror reflection in daylight. They and ε are means over polarisations. The film is free-standing and has that mean ε, and the sunlight is AM1.5G. The sphere is far smaller than the wavelength, and a value for a range is a mean over photon energy.", "r²SCAN puts the filled d bands of Cu and Au too high, so any transitions from them begin too low, in a true metal by some tenths of an eV. These are the figures of the magnetic order that is given, and can change much with that order. The plasma energy and colour can be far off if the moments are false.", "The lowest plasmon is taken as the first energy at which ε₁ rises through zero with an ε₂ under 2, or under 5 if that zero is sharp.", "The remaining notes are on the crystal's structure and ground state.", "r²SCAN can give a metal moments that are too large, or that the real one lacks, and can choose the wrong order."], "caution": "The crystal's structure or ground state is in some doubt; see the notes after the results.", "structure": {"cell": {"a": 3.172, "c": 14.81}, "sites": [["Mn", "1a", 0, 0, 0], ["Cu", "2g", 0, 0, 0.2073], ["Cu", "2g", 0, 0, 0.4022], ["Au", "1d", 0.5, 0.5, 0.5], ["Au", "2h", 0.5, 0.5, 0.1075], ["Au", "2h", 0.5, 0.5, 0.3047]], "relaxed_in": "r²SCAN", "starting_structure": "a calculated one from the Alexandria database"}, "values": {"unscreened_plasma_energy_of_free_electrons_eV": 7.83, "least_unscreened_plasma_energy_over_polarisations_eV": 7.74, "polarisation_of_plasmon_and_onset": "none, as they are those of the mean ε", "lowest_plasmon_eV": null, "interband_onset_eV": null, "reflectance_percent": {"450 nm": 54, "550 nm": 64, "633 nm": 73, "650 nm": 75}, "permittivity_at_633_nm": {"ε1": -11, "ε2": 8.0}, "interband_ε2": {"0.5 eV": 65, "0.75 eV": 28, "1 eV": 15, "1.25 eV": 7.7, "1.5 eV": 5.7, "2 eV": 7.4, "3 eV": 6.7, "5 eV": 4.5}, "plasmonic_quality_−ε1/ε2_at_633_nm": 1.4, "colour_CIELAB": {"L*": 84, "a*": 2, "b*": 10, "C*": 10}, "sunlight_absorbed_by_an_opaque_piece_percent": 22, "daylight_through_a_10_nm_film_percent": 40, "width_of_hyperbolic_range_eV": 0.0, "absorption_of_a_small_sphere_in_water_um2_per_um3": {"400 to 700 nm": 29, "700 to 1350 nm": 2.0}, "mean_interband_ε2_from_800_to_2500_nm": 20}, "ground_state": {"method": "r²SCAN", "program": "dft", "energy_above_hull_meV_per_atom": 17, "magnetic_order": "ferromagnetic"}, "notes_on_the_results": {"notes": ["The free electrons' plasma energy is 7.83 eV (7.7 across c and 8.0 along c). The mean ε₁ first rises through zero at 5.22 eV, but with an ε₂ of 4.5 that is too damped to count as a plasmon. With such a loss a zero counts only if its width is under a fifth of its energy, and this one's width is more than that energy. The mean ε has no plasmon up to 24 eV.", "Up to 8 eV, the mean ε₂ of the transitions between bands has a local peak of 8.2 at 2.2 eV. It is already over 1 at 0.3 eV, the lowest energy that is looked at, so no onset is given.", "At 633 nm, depending on the polarisation, it reflects 70% across c and 78% along c, a contrast of 9 points by the unrounded values.", "The absorption of a small sphere of it in water has no strong, clear peak between 0.5 and 5 eV, but rises to 80 μm² per μm³ by 5 eV. The sphere's plasmon needs ε₁ near −3.5 and a small ε₂.", "From 6.28 eV to 6.65 eV, ε₁ is negative for one polarisation and positive for another, and that is the widest of several such stretches. But to count as hyperbolic it has to be larger in size than ε₂ in both, and no such range is 0.05 eV wide. Within that stretch it comes nearest at 6.58 eV, where ε is −0.23 + 4.6i across c and 0.26 + 5.2i along c.", "The remaining notes are on the crystal's structure and ground state.", "The crystal's relaxation moved far from the starting structure."]}, "run_times": {"this_property": ["r²SCAN single point with independent-particle optics (10 atoms, 576 k-points, 288-point k-mesh for the optics, 151 bands, k·p interpolation between the k-points, spin-polarised): 4.4 min on 4 vCPUs (AMD EPYC)."]}}